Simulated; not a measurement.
{"formula": "La2YBi3", "space_group": "P-3m1", "property": "relaxed structure and formation energy", "method": {"name": "r²SCAN+rVV10", "program": "our DFT code"}, "notes": ["A learned potential took the relaxation's first steps, and DFT finished it. No distortion of lower symmetry was looked for, except any that an order of spins or orbitals brings, so the crystal may be unstable against one.", "The values with spin–orbit coupling rest on a further run, with no atom moved. All the others leave it out. In our tests on six compounds, our DFT code and VASP differed by 0.01 eV per atom on average in the coupling's effect on the formation energy.", "The hull is built from a list of measured and predicted phases of these elements, in the same method. Most of those were relaxed by a learned potential and then loosely by DFT, which in a few left the potential's cell as it was.", "In our tests the cohesive energies of 22 transition metals missed by 0.4 eV per atom on average, and a compound carries its elements' errors in proportion.", "Without spin–orbit coupling, which lowers free atoms of Tl, Pb, Bi and Po, the cohesive energy is too high.", "The states at the Fermi level are averaged over about 0.1 eV.", "A label such as Bi1 counts that element's sites, in the structure's order.", "The formation energy is relative to double hcp La, hcp Y (ferromagnetic in r²SCAN+rVV10, unlike the real metal; the moments lower that metal by about 40 meV per Y atom) and rhombohedral Bi.", "Our list of phases has no other structure of this formula, so none was compared."], "values": {"formation_energy_eV_per_atom": -1.245, "energy_above_hull_meV_per_atom": 5, "cohesive_energy_eV_per_atom": 4.65, "band_gap_eV": 0.0, "states_at_fermi_level_per_eV_per_atom": 0.1, "unenhanced_sommerfeld_coefficient_mJ_per_K2_per_mol_of_atoms": 0.23, "density_g_per_cm3": 7.95, "volume_Å3_per_atom": 34.58, "magnetic_order": "none", "formation_energy_with_spin_orbit_eV_per_atom": -1.233, "band_gap_with_spin_orbit_eV": 0.0, "states_at_fermi_level_with_spin_orbit_per_eV_per_atom": 0.16, "dimensions_of_bonding": 3, "is_polar": false, "nearest_neighbours_Å": {"Y–Bi": 3.19, "La–Bi": 3.29}, "neighbours": {"La": "6 Bi (3 at 3.29 and 3 at 3.30 Å) [octahedron]", "Y": "6 Bi at 3.19 Å [octahedron]", "Bi1": "6 La at 3.30 Å [octahedron]", "Bi2": "3 Y at 3.19 Å and 3 La at 3.29 Å"}, "lowest_mixture_of_other_formulas": [{"formula": "LaBi", "space_group": "Fm-3m", "share_of_atoms": 0.667, "formation_energy_eV_per_atom": -1.305, "structure_is_from": "the Materials Project"}, {"formula": "YBi", "space_group": "Fm-3m", "share_of_atoms": 0.333, "formation_energy_eV_per_atom": -1.141, "structure_is_from": "the Materials Project"}], "energy_above_that_mixture_meV_per_atom": 5}, "structure": {"cell": {"a": 4.61, "c": 11.272}, "sites": [["La", "2d", "1/3", "2/3", 0.3274], ["Y", "1a", 0, 0, 0], ["Bi", "1b", 0, 0, 0.5], ["Bi", "2d", "1/3", "2/3", 0.8445]], "relaxed_in": "r²SCAN+rVV10", "before_relaxation": {"source": "a calculated one from the Open Quantum Materials Database", "space_group": "P-3m1", "cell": {"a": 4.609, "c": 11.31}, "sites": [["La", "2d", "1/3", "2/3", 0.3274], ["Y", "1a", 0, 0, 0], ["Bi", "1b", 0, 0, 0.5], ["Bi", "2d", "1/3", "2/3", 0.844]]}}, "notes_on_the_results": {"notes": ["The relaxed crystal is itself among the listed phases, one from OQMD.", "No lower state came from starting with parallel spins.", "It has no gap, as the valence and conduction bands overlap, by at least 0.43 eV.", "With spin–orbit coupling it has no gap, as the valence and conduction bands overlap by at least 0.83 eV. Without it there is none, as they overlap by at least 0.43 eV. The two overlaps come from different k-points, so a change in them needn't all be the coupling's."], "on_the_method": {"known_error": "On compounds with a large volume per atom in our tests, it missed measured formation enthalpies by 0.06 eV per atom and volumes by 1.7% on average. Its competing phases and elements may have used any of our builds. Put on one zero, their energies agreed within 0.13 meV per atom in nine of ten, but about one magnetic run in fifty ended in another state."}}, "run_times": {"relaxation_and_ground_state": ["The learned potential PET-MAD, first guess at the structure, which DFT may not use (6 atoms): 16 s on 4 vCPUs (AMD EPYC).", "Our DFT code, r²SCAN+rVV10 single point, 5 runs (6 atoms): from 8 s (50 k-points, spin-polarised) to 17 s (605 k-points) on 4 vCPUs (AMD EPYC), summing to 62 s.", "Our DFT code, r²SCAN+rVV10 relaxation (6 atoms, 243 k-points, 5 steps): 10 s on 16 vCPUs (AMD EPYC).", "Our DFT code, r²SCAN+rVV10 single point with band energies, 2 runs (6 atoms, 243 k-points): 8 s (bands at 139 k-points) and 12 s (bands at 378 k-points) on 16 vCPUs (AMD EPYC).", "Our DFT code, r²SCAN+rVV10 single point with band energies (6 atoms, 243 k-points, bands at 9 k-points): 10 s on 4 vCPUs (AMD EPYC).", "Our DFT code, r²SCAN+rVV10 single point with density of states (6 atoms, 144 k-points, 1,152-point k-mesh for the density of states): 9 s on 16 vCPUs (AMD EPYC).", "Our DFT code, r²SCAN+rVV10+SOC single point with density of states (6 atoms, 144 k-points, 1,152-point k-mesh for the density of states): 17 s on 16 vCPUs (AMD EPYC).", "Our DFT code, r²SCAN+rVV10+SOC single point with band energies (6 atoms, 144 k-points, bands at 10 k-points): 9 s on 16 vCPUs (AMD EPYC).", "Together these used 23 vCPU-minutes."]}}